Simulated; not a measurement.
{"formula": "Sr2PN3", "space_group": "Cmcm", "property": "refractive index and optical absorption", "method": {"name": "r²SCAN by independent particles, moved to HSE06's gap, without excitons, local fields, phonons or spin–orbit coupling", "program": "dft", "known_error": "In our tests on 54 crystals with direct gaps over 1.2 eV, it missed the refractive index measured below the gap by 3% on average, while Abbe numbers were about a quarter too high, and absorption near the edge was often only half the measured."}, "notes": ["The onsets share the error of HSE06's gap. In our tests on 150 semiconductors to which it gave 1 to 4 eV, HSE06 missed the measured gap by 0.3 eV on average, and was up to about 1 eV too narrow in ionic ones.", "The remaining notes are on the crystal's structure and ground state.", "The gap in r²SCAN is typically 20 to 30% too narrow, by our tests."], "caution": "The crystal's structure or ground state is in some doubt; see the notes after the results.", "structure": {"cell": {"a": 11.311, "b": 5.995, "c": 5.348}, "sites": [["Sr", "8g", 0.149, 0.2711, 0.25], ["P", "4c", 0, 0.8291, 0.25], ["N", "4a", 0, 0, 0], ["N", "8g", 0.1256, 0.697, 0.25]], "relaxed_in": "r²SCAN", "starting_structure": "a guess, made by putting other elements into another crystal's structure, and relaxing or resizing it with learned potentials"}, "values": {"refractive_index_at_long_wavelengths": 2.12, "electronic_permittivity": 4.49, "refractive_index_at_589_nm": 2.19, "refractive_index_at_589_nm_by_polarisation": {"along a": 2.24, "along b": 2.18, "along c": 2.15}, "birefringence_at_long_wavelengths": 0.062, "birefringence_at_589_nm": 0.085, "abbe_number": 21, "onset_of_direct_absorption_at_1_per_μm_eV": 3.36, "onset_above_band_gap_eV": 0.53, "onset_of_direct_absorption_at_10_per_μm_eV": 4.14, "direct_absorption_at_589_nm_per_μm": 0, "efficiency_of_an_ideal_solar_cell_0.5_μm_thick_by_direct_absorption_percent": 1.8}, "ground_state": {"method": "r²SCAN", "program": "dft", "energy_above_hull_meV_per_atom": 96, "magnetic_order": "none"}, "notes_on_the_results": {"notes": ["Every transition is moved up by 0.74 eV, which makes the least direct gap 3.07 eV, as in HSE06. The band gap in HSE06 is 2.83 eV, and without phonons nothing is absorbed between the two.", "The transition across r²SCAN's least direct gap, at Γ, is weak: its Kane energy 2|p|²/m is 0.19 eV, as a mean over polarisations (0.00 along a, 0.56 along b and 0.00 along c). The first transition at that point whose mean Kane energy is 1 eV or more lies 1.85 eV higher.", "Some polarisation reaches 1 per μm at 3.33 eV, and at 3.60 eV all of them do, a spread of 0.27 eV. By axis, it is first reached at 3.33 eV along a, 3.41 eV along b and 3.60 eV along c.", "Up to 10 eV, the mean ε₂, smoothed by 0.1 eV, has peaks of 3.7 at 5.9 eV, 5.4 at 8.1 eV and 5.2 at 9.4 eV.", "Sunlight (AM1.5G) offers 2.9 mA/cm² above the band gap of 2.83 eV, of which a film 500 nm thick on a mirror, with no reflection at its front, absorbs 0.8 by direct transitions. With only the radiative loss of a perfect absorber with that gap, a film's efficiency would be 1.8%.", "The remaining notes are on the crystal's structure and ground state.", "The crystal lies 96 meV per atom above another structure of this formula, one built by analogy with a form of Ca₂PN₃, in space group Cmce."]}, "run_times": {"this_property": ["HSE06 single point with band energies (12 atoms, 48 k-points, bands at 4 k-points): 20 s on 16 vCPUs (Intel Xeon).", "r²SCAN single point with independent-particle optics (12 atoms, 96 k-points, 48-point k-mesh for the optics, 99 bands, k·p interpolation between the k-points): 73 s on 4 vCPUs (Intel Xeon).", "r²SCAN single point with independent-particle optics (12 atoms, 96 k-points, 1 k-point for the optics, 38 empty bands): 19 s on 4 vCPUs (Intel Xeon).", "Together these used 11 vCPU-minutes."]}}